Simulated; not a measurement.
{"formula": "MgCoF6", "space_group": "P-31c", "property": "orbital make-up of the electronic states", "method": {"name": "r²SCAN+U (U = 2.3 eV on Co), with Löwdin's projections of the states", "program": "our DFT code", "known_error": "In our tests on eleven compounds of Cr to Ni, VASP's U, which acts on other orbitals than our DFT code's, gave the d states 1 to 9 points more of the valence edge, in one made the lowest empty state another band's, and moved the d states' centre up by up to 0.4 eV and the anion's p down by up to 0.6 in the five where those were compared, while another choice of orbitals often changes a share by 10 to 60% of itself."}, "notes": ["Our DFT code projects the states on free atoms' orbitals, made orthogonal by Löwdin's method, and our own script averages over energy, so counts and shares are approximate.", "A shell's centre is the mean energy of the middle 80% of its filled states, over all its element's atoms, and its marks are the means around their 10% and 90% points. Its count includes its share of the bonds, so a formally empty shell has one too.", "What a shell has below the lowest energy that is counted, as in the 2s bands of N, O and F, is left out, so its count can be short.", "Energies are from the valence-band top, and states are counted down to −12 eV. A shell may have gaps between its marks, so its centre is a mean and needn't be a level. Weight in a distant band can pull a mark far out, and the centre too.", "The U lowers the filled states of the shell that it acts on and raises the empty ones, so these figures depend on its size.", "The shares of the highest filled and the lowest empty state are means over any states that are degenerate with them. Those within 0.3 eV can differ, since a flatter band nearby can outweigh that state.", "The rest of the states lies in shells that aren't named, such as most elements' outer s, or in no orbital, as between the atoms. Most metals' empty p shells aren't projected on, so their neighbours' counts and shares take in part of that weight.", "The remaining notes are on the crystal's structure and ground state.", "In our tests on five chlorides and bromides, the gap in r²SCAN with a U was up to 1.5 eV too narrow. We have tested no fluoride, whose gap may be several eV too narrow.", "r²SCAN+U can choose the wrong magnetic order, or give one to a crystal that really has none."], "caution": "The crystal's structure or ground state is in some doubt; see the notes after the results.", "structure": {"cell": {"a": 4.778, "c": 8.826}, "sites": [["Mg", "2c", "1/3", "2/3", 0.25], ["Co", "2b", 0, 0, 0], ["F", "12i", 0.0137, 0.3122, 0.1165]], "relaxed_in": "r²SCAN+U (U = 2.3 eV on Co)", "starting_structure": "a calculated one from the Alexandria database"}, "values": {"filled_shells": {"Co 3d": {"electrons_per_atom": 6.6, "centre_eV": -3.63, "lower_mark_eV": -5.4, "upper_mark_eV": -0.4}, "F 2p": {"electrons_per_atom": 5.6, "centre_eV": -2.21, "lower_mark_eV": -4.7, "upper_mark_eV": -0.7}}, "shares_within_0.3_eV_of_the_valence_band_top_percent": {"F 2p": 66, "Co 3d": 34, "the rest": 1}, "shares_within_0.3_eV_of_the_conduction_band_bottom_percent": {"Co 3d": 78, "F 2p": 21, "the rest": 1}, "shares_of_the_highest_filled_state_percent": {"F 2p": 69, "Co 3d": 30}, "shares_of_the_lowest_empty_state_percent": {"Co 3d": 80, "F 2p": 19, "the rest": 1}}, "ground_state": {"method": "r²SCAN+U", "program": "our DFT code", "energy_above_hull_meV_per_atom": 11, "magnetic_order": "antiferromagnetic"}, "notes_on_the_results": {"notes": ["The remaining notes are on the crystal's structure and ground state.", "The crystal lies 11 meV per atom above another structure of this formula, one from the Materials Project in space group R-3.", "The electrons with a U may settle in several states, and this is the lowest that a search found in this cell."]}, "run_times": {"this_property": ["Our DFT code, r²SCAN+U single point with density of states (32 atoms, 54 k-points, 588-point k-mesh for the density of states, spin-polarised): 87 s on 16 vCPUs (AMD EPYC)."]}}